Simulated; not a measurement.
{"formula": "Rb2PuTa3O12", "space_group": "R-3m", "property": "band gap", "method": {"name": "HSE06, without phonons or spin–orbit coupling", "program": "dft", "known_error": "We have no test on such magnets, and in our tests on four magnetic dioxides of actinides HSE06 missed the measured gap by 0.3 eV on average."}, "notes": ["Whether the gap is direct is judged in the zone of the magnetic cell, which is twice as large as the crystal's primitive cell and folds its bands.", "Spin–orbit coupling, which is left out, splits a partly filled f shell, and may change this gap markedly.", "The remaining notes are on the crystal's structure and ground state.", "A partly filled 5f shell has several states in r²SCAN, and a calculation can end in one that is up to 0.1 eV per atom above the lowest, with another gap and another ranking of the magnetic orders.", "r²SCAN puts the filled 5f levels of plutonium too high and the empty ones too low, so the real gap may be much wider than r²SCAN's, as it was by 1.5 to 2 eV in our tests of three dioxides.", "r²SCAN can choose the wrong magnetic order, or give one to a crystal that really has none."], "caution": "The crystal's structure or ground state is in some doubt; see the notes after the results.", "structure": {"cell": {"a": 7.382, "c": 18.64}, "sites": [["Rb", "6c", 0, 0, 0.3916], ["Pu", "3a", 0, 0, 0], ["Ta", "9d", 0.5, 0, 0.5], ["O", "18h", 0.1255, 0.8745, 0.1855], ["O", "18h", 0.1277, 0.8723, 0.9386]], "relaxed_in": "r²SCAN", "starting_structure": "a calculated one from the Alexandria database"}, "values": {"band_gap_eV": 2.44, "gap_type": "indirect", "least_direct_gap_eV": 2.54, "band_gap_with_spin_orbit_eV": null}, "ground_state": {"method": "r²SCAN", "program": "dft", "energy_above_hull_meV_per_atom": 34, "band_gap_eV": 1.43, "band_gap_with_spin_orbit_eV": 1.27, "magnetic_order": "antiferromagnetic"}, "notes_on_the_results": {"notes": ["HSE06 with spin–orbit coupling isn't set up here for magnets. The change that the coupling makes in r²SCAN would leave a gap of 2.28 eV, but what it does to this partly filled shell there needn't hold in HSE06.", "The remaining notes are on the crystal's structure and ground state.", "The ground state's moments on plutonium are the spins alone, without the orbital moments that spin–orbit coupling brings. The real moments on plutonium, and their order, may be quite different, or they may vanish.", "The spins lie 7.4 Å or more apart and hardly couple, so they would be paramagnetic at all but the lowest temperatures.", "The ground state's band edges weren't searched for again with spin–orbit coupling, so its gap with that may be too wide."]}, "run_times": {"this_property": ["HSE06 single point with band energies, 2 runs (36 atoms, 16 k-points, bands at 5 k-points, spin-polarised): 7.7 to 12 min each on 32 vCPUs (Intel Xeon).", "PBEsol+U single point, 2 runs (36 atoms, 4 k-points, spin-polarised): 27 to 36 s each on 4 vCPUs (Intel Xeon).", "PBEsol+U search for the lowest filling of the orbitals (36 atoms, 4 k-points, spin-polarised, light settings): 1.7 min on 4 vCPUs (Intel Xeon).", "Together these used 11 vCPU-hours."]}}